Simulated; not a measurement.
{"formula": "Sr2CaBi2", "space_group": "Ibam", "property": "orbital make-up of the electronic states", "method": {"name": "r²SCAN+rVV10, with Löwdin's projections of the states", "program": "our DFT code", "known_error": "In our tests on 61 crystals, our DFT code and VASP agreed within 0.05 eV on a centre and 1 point on a share nine times in ten, but another choice of orbitals often changes a share by 10 to 60% of itself, and typically moves a centre by 0.1 eV, or by 0.3 for an early metal's d and 0.7 for a metal's p."}, "notes": ["Our DFT code projects the states on free atoms' orbitals, made orthogonal by Löwdin's method, and our own script averages over energy, so counts and shares are approximate.", "A shell's centre is the mean energy of the middle 80% of its filled states, over all its element's atoms, and its marks are the means around their 10% and 90% points. Its count includes its share of the bonds, so a formally empty shell has one too.", "Energies are from the valence-band top, and states are counted down to −17 eV. A shell may have gaps between its marks, so its centre is a mean and needn't be a level. Weight in a distant band can pull a mark far out, and the centre too.", "The shares of the highest filled and the lowest empty state are means over any states that are degenerate with them. Those within 0.3 eV can differ, since a flatter band nearby can outweigh that state.", "The empty d shells of Sr and Ca are projected on for the shares, and not for the counts.", "The d shells of Sr and Ca are wide enough to take in part of the neighbours' states, so their weight in the filled states can be too high.", "These states are calculated without spin–orbit coupling, which would split Bi 6p.", "The remaining notes are on the crystal's structure and ground state.", "Without spin–orbit coupling, the gap in r²SCAN+rVV10 of a compound of Pb, Bi or Po can be far wider than the real one, as it is in PbTe and Bi₂Te₃.", "With spin–orbit coupling a gap in r²SCAN+rVV10 is usually too narrow, so it needn't be nearer the real one than the gap without."], "caution": "Some of these results are doubtful; see the notes after them.", "values": {"filled_shells": {"Bi 6s": {"electrons_per_atom": 1.8, "centre_eV": -9.75, "lower_mark_eV": -9.9, "upper_mark_eV": -9.6}, "Bi 6p": {"electrons_per_atom": 4.9, "centre_eV": -1.15, "lower_mark_eV": -2.2, "upper_mark_eV": -0.4}}, "shares_within_0.3_eV_of_the_valence_band_top_percent": {"Bi 6p": 77, "Sr 4d": 13, "Ca 3d": 7, "the rest": 3}, "shares_within_0.3_eV_of_the_conduction_band_bottom_percent": {"Bi 6s": 22, "Sr 4d": 8, "Bi 6p": 8, "Ca 3d": 7, "the rest": 55}, "shares_of_the_highest_filled_state_percent": {"Bi 6p": 86, "Sr 4d": 7, "Ca 3d": 3, "the rest": 3}, "shares_of_the_lowest_empty_state_percent": {"Bi 6s": 26, "Sr 4d": 6, "Ca 3d": 4, "Bi 6p": 3, "the rest": 61}}, "structure": {"cell": {"a": 8.471, "b": 13.205, "c": 7.052}, "sites": [["Sr", "8j", 0.1462, 0.356, 0], ["Ca", "4a", 0, 0, 0.25], ["Bi", "8j", 0.2477, 0.6131, 0]], "relaxed_in": "r²SCAN+rVV10", "starting_structure": "a calculated one from the Alexandria database"}, "ground_state": {"method": "r²SCAN+rVV10", "program": "our DFT code", "energy_above_hull_meV_per_atom": 57, "magnetic_order": "none"}, "notes_on_the_results": {"notes": ["The rest of the states lies in shells that aren't named, such as most elements' outer s, or in no orbital, as between the atoms. At the conduction-band bottom it is so large that the named shells are a poor description. Most metals' empty p shells aren't projected on, so their neighbours' counts and shares take in part of that weight."]}, "run_times": {"this_property": ["Our DFT code, r²SCAN+rVV10 single point with density of states, 2 runs (10 atoms, 4×4×4 k-mesh, 9×9×9 k-mesh for the density of states): 37 to 38 s each on 16 vCPUs (AMD EPYC).", "Of these, the runs added for the analysis of the shells (methods run: r²SCAN+rVV10) used 10 vCPU-minutes.", "Of these, the runs added for the analysis of the band edges (methods run: r²SCAN+rVV10) used 9.9 vCPU-minutes.", "A calculation may also rest on runs that weren't added for it."]}}